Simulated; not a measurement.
{"formula": "AgCuV2O6", "space_group": "C2/c", "property": "relaxed structure and formation energy", "method": {"name": "r²SCAN", "program": "dft", "known_error": "On oxides and halides in our tests, it missed measured formation enthalpies by 0.07 eV per atom and volumes by 1% on average. Its competing phases and elements may have used any of our builds. Put on one zero, their energies agreed within 0.13 meV per atom in nine of ten, but about one magnetic run in fifty ended in another state."}, "notes": ["DFT took every step of the relaxation. No distortion of lower symmetry was looked for, except any that an order of spins or orbitals brings, so the crystal may be unstable against one.", "The hull is built from a list of measured and predicted phases of these elements, in the same method. Most of those were relaxed by a learned potential and then loosely by DFT, which in a few left the potential's cell as it was.", "In our tests the cohesive energies of 22 transition metals missed by 0.4 eV per atom on average, and a compound carries its elements' errors in proportion.", "A label such as O1 counts that element's sites, in the structure's order.", "The formation energy is relative to fcc Ag, fcc Cu, bcc V and O₂ molecules.", "Our list of phases has no other structure of this formula, so none was compared.", "r²SCAN binds monovalent Cu in oxides too weakly against divalent Cu and the metal, by about 0.1 eV for each Cu atom in our test against measurement. So it makes Cu₂O unstable against CuO and Cu, though the real one is stable.", "r²SCAN puts Cu's and Ag's filled d levels too high, so such a compound's gap is typically 0.8 to 1.5 eV too narrow, and can close."], "caution": "Some of these results are doubtful; see the notes after them.", "structure": {"cell": {"a": 10.315, "b": 9.993, "c": 5.7, "beta": 111.83}, "sites": [["Ag", "4e", 0, 0.0902, 0.25], ["Cu", "4e", 0, 0.7768, 0.25], ["V", "8f", 0.1795, 0.4131, 0.2035], ["O", "8f", 0.1122, 0.2629, 0.0914], ["O", "8f", 0.1458, 0.0963, 0.6837], ["O", "8f", 0.1321, 0.4619, 0.4626]], "relaxed_in": "r²SCAN", "before_relaxation": {"source": "a calculated one from the Alexandria database", "space_group": "C2/c", "cell": {"a": 10.776, "b": 10.351, "c": 5.828, "beta": 113.65}, "sites": [["Ag", "4e", 0, 0.0986, 0.25], ["Cu", "4e", 0, 0.7898, 0.25], ["V", "8f", 0.1859, 0.4135, 0.2031], ["O", "8f", 0.1117, 0.2689, 0.087], ["O", "8f", 0.1404, 0.1005, 0.6749], ["O", "8f", 0.1406, 0.4676, 0.4558]]}}, "values": {"formation_energy_eV_per_atom": -1.887, "energy_above_hull_meV_per_atom": 23, "cohesive_energy_eV_per_atom": 5.2, "band_gap_eV": 1.07, "gap_is_direct": true, "least_direct_gap_eV": 1.07, "density_g_per_cm3": 4.5, "volume_Å3_per_atom": 13.64, "magnetic_order": "none", "dimensions_of_bonding": 3, "is_polar": false, "nearest_neighbours_Å": {"V–O": 1.68, "Cu–O": 1.9, "Ag–O": 2.37}, "neighbours": {"Ag": "6 O (2 at 2.37, 2 at 2.43 and 2 at 2.51 Å) [AgO₆ octahedron, angles 78 to 99°]", "Cu": "4 O (2 at 1.90 and 2 at 2.11 Å) [CuO₄, with angles of 96, 98, 106 and 156°]", "V": "4 O (2 at 1.68, 1 at 1.78 and 1 at 1.79 Å) [VO₄ tetrahedron]", "O1": "1 V at 1.68 Å, 1 Cu at 1.90 Å (V–O–Cu 126°) and 1 Ag at 2.43 Å", "O2": "1 V at 1.68 Å, 1 Cu at 2.11 Å (V–O–Cu 135°) and 2 Ag at 2.37 and 2.51 Å", "O3": "2 V at 1.78 and 1.79 Å (138° apart)"}, "shortest_distances_of_other_pairs_Å": {"Ag–Cu": 3.13, "Cu–V": 3.19, "V–V": 3.34, "Ag–Ag": 3.37, "Ag–V": 3.6}, "lowest_mixture_of_other_formulas": [{"formula": "CuV2O6", "space_group": "P-1", "share_of_atoms": 0.9, "formation_energy_eV_per_atom": -2.122, "structure_is_from": "the Materials Project"}, {"formula": "Ag", "share_of_atoms": 0.1}], "energy_above_that_mixture_meV_per_atom": 23}, "notes_on_the_results": {"notes": ["Through its 6 O, Ag shares edges with 2 Ag and 3 Cu, and corners with 6 V. Through its 4 O, Cu shares edges with 3 Ag, and corners with 4 V. Through its 4 O, V shares corners with 3 Ag, 2 Cu and 2 V (V–O–V 138°).", "Started from a learned potential's guess instead, DFT relaxes the crystal into another form, which isn't clearly lower.", "No lower state came from starting with parallel or opposed spins.", "The band gap is direct, at a point near k = (0.89, 0, −0.23). The valence bands are as high at a point near k = (0.94, 0, −0.38), to within 0.01 eV. Here k is in the reciprocal axes of the conventional cell."]}, "run_times": {"relaxation_and_ground_state": ["The learned potential PET-OMat, first guess at the structure, which DFT may not use (20 atoms): 15 s on 4 vCPUs (AMD EPYC).", "r²SCAN single point, 7 runs (20 atoms): from 7 s (24 k-points, light settings) to 27 s (24 k-points, spin-polarised, light settings) on 4 vCPUs (AMD EPYC), summing to 2.3 min.", "r²SCAN single point, 2 runs (20 atoms, 144 k-points): 9 to 10 s each on 16 vCPUs (AMD EPYC).", "r²SCAN relaxation, 3 runs (20 atoms): from 11 s (36 k-points, 7 steps) to 17 s (32 k-points, 12 steps) on 16 vCPUs (AMD EPYC), summing to 40 s.", "r²SCAN single point with band energies, 3 runs (20 atoms, 36 k-points): from 8 s (bands at 88 k-points) to 10 s (bands at 53 k-points) on 16 vCPUs (AMD EPYC), summing to 27 s.", "Together these used 33 vCPU-minutes."]}}